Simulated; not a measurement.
{"material": "amorphous SiO₂/largely crystalline HfO₂ with an oxide layer of 75% Li and 25% Pr", "family": "dipole layers between amorphous silica and largely crystalline hafnia", "design": {"dopant": "Pr", "codopant": "Li", "share": 75}, "added_cations_1e14_per_cm2": {"Li": 5.44, "Pr": 1.81}, "method": "Learned potentials made this structure. NEP89 quenched the two films, and PET-MAD relaxed them, and then, with every mass set to 25 u, melted the middle of the stack at 5000 K, held it at 3200 K for 4.5 ps, cooled it to 1400 K in 9 ps and then to 100 K, and relaxed it. r²SCAN in our DFT code at 500 eV (PAW, Γ point, dipole correction) then relaxed it for up to 12 steps, towards 0.12 eV/Å. Atoms tagged 0 stayed where the potentials put them, and those tagged 2 moved as one body. The undoped stacks' and crystalline oxides' values were calculated beforehand in our DFT code, with the same PAW files. A threshold shift is the vacuum step of a blank, which is the same stack with a layer of HfO₂, less this stack's. The learned potential is poor for open 4f shells, so it melted La in place of Pr, and only the DFT relaxation tells the two apart. There Pr is trivalent, with its 4f electrons held in the core, so their levels are left out of the gap.", "check_against_measurements": "This method missed its check: for six elements, differences between mean shifts were 0.32 V off, where 0.25 was allowed and predicting no change gives 0.44. That supports a large change's direction, and not its size. The other quantities are unchecked. No measured shift was compared for Li. No measured shift was compared for Pr.", "limits": "There is no silicon channel, gate metal or fixed charge, and the layer was put at the interface by hand. The potentials have no explicit long-range electrostatics. PET-MAD's energies favour large dipoles more than r²SCAN's do, so it probably exaggerates differences between layers. The slab's free faces can set its gap. The melt's height is fixed by an assumed volume for each oxide, which the added thickness mostly repeats.", "note": "This is one small glass. Its step scatters from glass to glass by 0.6 to 1.2 V, depending on the layer, so only the mean of many is a prediction. A state's shares are as our DFT code divides it among the atoms, and another division would give other shares.", "caution": "Some of these results are doubtful; see the notes after them.", "zero_of_the_shifts": "The blank only adds HfO₂ to HfO₂, which should shift nothing, yet its vacuum step lies 0.26 ± 0.05 V from that of the stack with no layer, for an unknown cause. So the zero of these shifts is unsure by about that much, and those from the blank were mostly more negative than the measured ones.", "threshold_shift_of_all_cells_V": {"mean": -0.906, "standard_error": 0.068, "cells": 128, "mean_from_the_stack_with_no_layer": -0.641}, "r2SCAN": {"vacuum_step_hafnia_less_silica_eV": -1.464, "slab_gap_eV": 4.302, "highest_filled_state_shares": {"Si": 0.04, "O": 0.95, "Hf": 0.0, "Li": 0.0, "Pr": 0.02}, "lowest_empty_state_shares": {"Si": 0.0, "O": 0.42, "Hf": 0.53, "Li": 0.03, "Pr": 0.03}, "threshold_shift_V": -0.377, "largest_force_left_eV_per_angstrom": 0.116, "dopants": {"Li": {"effective_coordination_number": 3.56, "oxygen_bond_angstrom": 1.991, "share_of_its_oxygens_on_Si": 0.43, "share_of_its_oxygens_on_Hf": 0.87}, "Pr": {"effective_coordination_number": 5.43, "oxygen_bond_angstrom": 2.365, "share_of_its_oxygens_on_Si": 0.58, "share_of_its_oxygens_on_Hf": 0.58}}, "Si_O_Si_bridges": 40, "oxygens_on_one_Si": 16, "O_O_bonds": 0}, "structure_from_the_learned_potentials": {"cell_angstrom": [10.5, 10.5, 28.0], "elements": "Si O O O O Si Si O O O Si O Si O O Si Si O Si Si O O O O O O O Si O O Si O O O O O O O Si O Si Si O O Si O Si O O O O Si O O O O Si O O O Si O O Si O O Si O O Si Si Si O O O O Hf O O Hf Hf O O O O O Hf O O O O O Hf O O O Hf O O O O O O Hf O O Hf Hf Hf O O O O O Hf O O Hf Hf Hf O O Hf O O Hf O O O O Hf Hf O O Hf O Hf O Hf Hf O Hf Hf O O O O O O Li Pr Li Li Pr O Li Li Li", "tags": "11111010010010001101010101001101001111001001101010010010000111100101101111211121121112111212112221221111212212122111111222222121212211222212222211111111111111", "positions_angstrom": [[0.092, 7.692, 14.408], [6.203, 6.444, 10.864], [2.42, 9.865, 11.977], [3.386, 7.747, 13.676], [1.504, 7.415, 12.009], [1.683, 9.349, 5.875], [9.119, 6.938, 9.526], [3.358, 4.165, 8.47], [4.925, 0.256, 5.632], [8.183, 8.049, 10.279], [9.61, 0.079, 6.059], [5.833, 0.377, 8.099], [4.959, 2.546, 10.77], [0.012, 7.313, 8.751], [5.95, 8.423, 5.303], [5.747, 9.278, 8.369], [7.856, 2.37, 9.949], [7.718, 3.934, 15.913], [7.364, 8.308, 6.147], [6.593, 9.63, 13.502], [2.105, 6.207, 7.718], [9.262, 1.858, 13.371], [8.967, 1.576, 5.881], [7.768, 10.37, 12.696], [4.511, 8.769, 7.424], [5.724, 8.924, 9.943], [7.072, 8.589, 7.73], [4.584, 9.181, 5.83], [8.365, 3.787, 10.434], [10.297, 10.185, 11.993], [1.116, 0.447, 8.18], [5.16, 4.115, 10.481], [8.209, 4.13, 6.571], [3.106, 8.949, 5.152], [1.049, 6.503, 14.91], [4.15, 5.641, 12.358], [8.879, 1.334, 10.753], [6.398, 8.33, 12.478], [8.014, 2.541, 6.803], [8.266, 6.064, 8.472], [2.234, 8.608, 12.978], [0.682, 6.831, 7.346], [0.907, 7.991, 6.268], [1.392, 1.722, 11.509], [6.664, 7.983, 10.89], [1.533, 2.036, 8.165], [9.042, 0.702, 12.25], [8.243, 2.182, 8.375], [1.518, 5.029, 10.019], [2.145, 10.183, 7.187], [6.48, 2.259, 6.395], [1.158, 0.173, 11.247], [10.131, 0.107, 7.616], [10.202, 5.732, 6.69], [5.242, 10.429, 13.659], [7.892, 6.78, 5.978], [8.597, 5.654, 6.922], [3.987, 2.076, 7.205], [8.492, 9.428, 5.739], [9.707, 6.103, 10.797], [4.816, 5.616, 10.889], [3.845, 6.332, 9.792], [6.358, 1.882, 10.288], [5.31, 1.259, 6.836], [0.48, 10.253, 5.181], [3.709, 2.003, 9.821], [3.064, 2.584, 8.403], [1.19, 10.335, 9.668], [5.593, 3.79, 14.432], [2.675, 5.5, 9.038], [6.39, 4.746, 15.408], [0.14, 6.486, 12.034], [3.944, 2.545, 16.15], [8.934, 0.86, 16.745], [2.009, 9.342, 21.035], [7.299, 5.814, 19.137], [2.017, 2.466, 15.391], [5.255, 0.234, 17.097], [9.008, 9.342, 21.033], [7.131, 10.281, 16.832], [2.068, 6.368, 18.639], [3.76, 9.016, 22.847], [3.96, 5.298, 19.201], [6.2, 8.024, 17.294], [3.646, 7.616, 18.275], [2.005, 1.369, 20.833], [2.494, 5.738, 13.524], [0.219, 5.452, 19.236], [0.755, 5.092, 12.609], [5.508, 4.09, 21.033], [8.901, 6.042, 16.961], [9.009, 4.094, 21.036], [5.458, 6.673, 18.611], [2.631, 4.193, 14.575], [3.758, 1.323, 22.787], [0.257, 6.575, 22.798], [3.76, 10.455, 21.317], [6.763, 6.193, 14.752], [7.259, 6.574, 22.793], [2.01, 4.094, 21.032], [7.081, 9.11, 14.992], [0.068, 3.07, 15.595], [3.68, 10.476, 19.18], [5.357, 1.372, 18.756], [0.261, 3.764, 22.846], [7.143, 0.363, 18.939], [5.508, 7.87, 22.423], [0.258, 10.457, 21.318], [7.75, 7.405, 16.058], [7.257, 3.764, 22.848], [3.472, 2.581, 18.869], [0.258, 9.018, 22.846], [9.006, 1.37, 20.836], [8.568, 8.658, 17.723], [4.95, 1.832, 14.359], [9.518, 8.261, 15.419], [0.328, 0.204, 19.16], [8.725, 2.299, 15.299], [9.291, 6.84, 18.715], [9.008, 7.87, 22.424], [9.01, 6.621, 20.839], [3.76, 6.574, 22.795], [5.508, 2.618, 22.423], [5.506, 1.369, 20.837], [0.258, 1.324, 22.79], [2.13, 1.123, 18.796], [7.257, 9.015, 22.848], [6.859, 1.318, 15.296], [5.506, 6.617, 20.84], [0.631, 7.718, 18.162], [9.009, 2.619, 22.422], [2.008, 7.871, 22.427], [5.55, 5.297, 16.82], [2.252, 4.907, 17.269], [0.259, 5.209, 21.324], [5.51, 9.34, 21.031], [3.759, 5.208, 21.322], [7.259, 1.323, 22.794], [4.073, 3.957, 17.544], [7.259, 5.206, 21.321], [2.007, 6.621, 20.842], [2.009, 2.619, 22.419], [7.26, 10.457, 21.32], [3.758, 3.765, 22.847], [9.706, 7.228, 13.119], [5.934, 3.106, 18.161], [4.674, 2.223, 12.312], [1.69, 1.028, 16.872], [1.094, 8.97, 14.114], [0.46, 5.006, 16.116], [0.086, 3.536, 10.88], [3.059, 1.278, 12.338], [8.99, 0.993, 18.983], [0.166, 9.66, 16.971], [2.912, 1.327, 14.144], [7.365, 4.316, 17.858], [5.297, 6.957, 13.395], [4.313, 9.203, 17.624]]}, "structure_after_r2SCAN": {"cell_angstrom": [10.5, 10.5, 28.0], "elements": "Si O O O O Si Si O O O Si O Si O O Si Si O Si Si O O O O O O O Si O O Si O O O O O O O Si O Si Si O O Si O Si O O O O Si O O O O Si O O O Si O O Si O O Si O O Si Si Si O O O O Hf O O Hf Hf O O O O O Hf O O O O O Hf O O O Hf O O O O O O Hf O O Hf Hf Hf O O O O O Hf O O Hf Hf Hf O O Hf O O Hf O O O O Hf Hf O O Hf O Hf O Hf Hf O Hf Hf O O O O O O Li Pr Li Li Pr O Li Li Li", "tags": "11111010010010001101010101001101001111001001101010010010000111100101101111211121121112111212112221221111212212122111111222222121212211222212222211111111111111", "positions_angstrom": [[0.135, 7.812, 14.434], [6.198, 6.503, 10.913], [2.456, 9.933, 11.964], [3.436, 7.821, 13.656], [1.519, 7.49, 12.029], [1.683, 9.349, 5.875], [9.116, 6.949, 9.525], [3.358, 4.165, 8.47], [4.925, 0.256, 5.632], [8.187, 8.079, 10.264], [9.61, 0.079, 6.059], [5.833, 0.377, 8.099], [5.002, 2.597, 10.749], [0.012, 7.313, 8.751], [5.95, 8.423, 5.303], [5.747, 9.278, 8.369], [7.895, 2.428, 9.94], [7.791, 4.085, 15.868], [7.364, 8.308, 6.147], [6.638, 9.746, 13.494], [2.105, 6.207, 7.718], [9.341, 1.966, 13.361], [8.967, 1.576, 5.881], [7.797, 10.508, 12.688], [4.511, 8.769, 7.424], [5.72, 8.949, 9.947], [7.072, 8.589, 7.73], [4.584, 9.181, 5.83], [8.388, 3.859, 10.392], [10.334, 10.26, 12.015], [1.116, 0.447, 8.18], [5.201, 4.166, 10.449], [8.209, 4.13, 6.571], [3.106, 8.949, 5.152], [1.082, 6.608, 14.91], [4.143, 5.667, 12.344], [8.952, 1.434, 10.758], [6.447, 8.44, 12.479], [8.014, 2.541, 6.803], [8.266, 6.064, 8.472], [2.278, 8.688, 12.979], [0.682, 6.831, 7.346], [0.907, 7.991, 6.268], [1.424, 1.785, 11.479], [6.679, 8.036, 10.898], [1.533, 2.036, 8.165], [9.098, 0.798, 12.251], [8.243, 2.182, 8.375], [1.519, 5.021, 10.017], [2.145, 10.183, 7.187], [6.48, 2.259, 6.395], [1.188, 0.232, 11.238], [10.131, 0.107, 7.616], [10.202, 5.732, 6.69], [5.291, 10.55, 13.672], [7.892, 6.78, 5.978], [8.597, 5.654, 6.922], [3.987, 2.076, 7.205], [8.492, 9.428, 5.739], [9.712, 6.166, 10.83], [4.821, 5.652, 10.881], [3.844, 6.347, 9.78], [6.407, 1.925, 10.3], [5.31, 1.259, 6.836], [0.48, 10.253, 5.181], [3.749, 2.027, 9.821], [3.064, 2.584, 8.403], [1.197, 10.344, 9.671], [5.629, 3.938, 14.432], [2.675, 5.5, 9.038], [6.457, 4.897, 15.382], [0.136, 6.585, 12.061], [3.976, 2.712, 16.14], [8.973, 1.002, 16.735], [2.058, 9.573, 21.047], [7.333, 6.025, 19.174], [2.078, 2.524, 15.392], [5.294, 0.439, 17.112], [9.057, 9.573, 21.046], [7.156, 10.442, 16.841], [2.115, 6.576, 18.647], [3.808, 9.247, 22.86], [4.021, 5.489, 19.194], [6.234, 8.209, 17.289], [3.701, 7.834, 18.345], [2.054, 1.601, 20.846], [2.51, 5.824, 13.518], [0.275, 5.663, 19.252], [0.739, 5.187, 12.643], [5.557, 4.322, 21.046], [8.876, 6.194, 17.013], [9.058, 4.325, 21.049], [5.5, 6.875, 18.629], [2.62, 4.28, 14.568], [3.807, 1.554, 22.8], [0.306, 6.806, 22.81], [3.809, 10.686, 21.329], [6.832, 6.34, 14.724], [7.308, 6.805, 22.805], [2.059, 4.325, 21.044], [7.153, 9.262, 14.984], [0.13, 3.151, 15.633], [3.729, 10.697, 19.204], [5.408, 1.586, 18.763], [0.31, 3.995, 22.859], [7.187, 0.57, 18.943], [5.557, 8.101, 22.436], [0.306, 10.688, 21.33], [7.776, 7.558, 16.057], [7.306, 3.996, 22.861], [3.503, 2.786, 18.826], [0.307, 9.249, 22.859], [9.055, 1.602, 20.849], [8.596, 8.818, 17.745], [5.004, 1.967, 14.351], [9.58, 8.383, 15.459], [0.368, 0.415, 19.164], [8.774, 2.433, 15.286], [9.327, 7.041, 18.722], [9.057, 8.102, 22.436], [9.059, 6.853, 20.852], [3.809, 6.805, 22.808], [5.557, 2.85, 22.435], [5.555, 1.6, 20.849], [0.307, 1.555, 22.802], [2.176, 1.321, 18.806], [7.306, 9.246, 22.86], [6.902, 1.474, 15.291], [5.555, 6.848, 20.852], [0.678, 7.907, 18.149], [9.058, 2.85, 22.435], [2.056, 8.102, 22.439], [5.626, 5.473, 16.79], [2.319, 5.142, 17.259], [0.308, 5.44, 21.336], [5.558, 9.572, 21.044], [3.808, 5.439, 21.334], [7.308, 1.554, 22.806], [4.121, 4.162, 17.512], [7.308, 5.437, 21.334], [2.056, 6.853, 20.855], [2.058, 2.85, 22.432], [7.309, 10.688, 21.332], [3.807, 3.996, 22.859], [9.73, 7.355, 13.15], [5.981, 3.313, 18.151], [4.723, 2.318, 12.304], [1.79, 1.088, 16.875], [1.154, 9.074, 14.128], [0.579, 5.097, 16.11], [0.075, 3.61, 11.004], [3.116, 1.358, 12.307], [9.037, 1.197, 18.986], [0.18, 9.84, 16.994], [2.969, 1.427, 14.119], [7.427, 4.546, 17.84], [5.339, 7.027, 13.364], [4.311, 9.428, 17.653]]}, "notes_on_the_results": {"known_limit": "Where our DFT code holds a lanthanide's 4f shell in the core, it uses pslibrary's PAW files with an added f projector. That projector was set by agreement with VASP, so a repeat in VASP isn't wholly independent. "}, "run_times": ["melt and quench of 2 cells with the learned potential PET-MAD, 64 runs (158 atoms): 2,025 to 6,160 s each on 4 vCPUs (AMD EPYC, Intel Xeon).", "r²SCAN relaxation in our DFT code, 128 runs (158 atoms): 114 to 981 s each on 16 vCPUs (AMD EPYC, Intel Xeon).", "HSE06 single point in our DFT code, 4 runs (158 atoms): 711 to 928 s each on 16 vCPUs (Intel Xeon)."]}